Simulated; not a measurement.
{"formula": "SrCaCu4Al2", "space_group": "P-6m2", "property": "relaxed structure and formation energy", "method": {"name": "r²SCAN", "program": "dft", "known_error": "On alloys and other crystals with few anions or none in our tests, it missed measured formation enthalpies by 0.05 eV per atom and volumes by 1.5% on average. Its competing phases and elements may have used one too. Put on one zero, their energies agreed within 0.13 meV per atom in nine of ten, but about one magnetic run in fifty ended in another state."}, "notes": ["A learned potential took the relaxation's first steps, and DFT finished it. No distortion of lower symmetry was looked for, except any that an order of spins or orbitals brings, so the crystal may be unstable against one.", "The hull is built from a list of measured and predicted phases of these elements, in the same method. Most of those were relaxed by a learned potential and then loosely by DFT, which in a few left the potential's cell as it was.", "In our tests the cohesive energies of 22 transition metals missed by 0.4 eV per atom on average, and a compound carries its elements' errors in proportion.", "The states at the Fermi level are averaged over about 0.1 eV.", "A label such as Cu1 counts that element's sites, in the structure's order.", "The formation energy is relative to fcc Sr (ferromagnetic in r²SCAN, unlike the real metal; the moments lower that metal by about 8 meV per Sr atom), fcc Ca, fcc Cu and fcc Al.", "Our list of phases has no other structure of this formula, so none was compared."], "values": {"formation_energy_eV_per_atom": -0.268, "energy_above_hull_meV_per_atom": 1, "cohesive_energy_eV_per_atom": 3.6, "band_gap_eV": 0.0, "states_at_fermi_level_per_eV_per_atom": 0.4, "unenhanced_sommerfeld_coefficient_mJ_per_K2_per_mol_of_atoms": 0.95, "density_g_per_cm3": 4.48, "volume_Å3_per_atom": 20.19, "magnetic_order": "none", "dimensions_of_bonding": 3, "is_polar": false, "nearest_neighbours_Å": {"Cu–Al": 2.47, "Ca–Cu": 2.85, "Sr–Cu": 3.04}, "neighbours": {"Sr": "8 Cu (2 at 3.04 and 6 at 3.39 Å) and 6 Al at 3.65 Å", "Ca": "8 Cu (2 at 2.85 and 6 at 3.26 Å, the nearest two 180° apart) and 6 Al at 3.48 Å", "Cu1": "3 Al at 2.47 Å, 3 Cu at 2.54 Å, 1 Sr at 3.04 Å and 3 Ca at 3.26 Å", "Cu2": "3 Al at 2.47 Å, 3 Cu at 2.54 Å, 1 Ca at 2.85 Å and 3 Sr at 3.39 Å", "Al": "6 Cu at 2.47 Å, 3 Ca at 3.48 Å and 3 Sr at 3.65 Å [distorted icosahedron]"}, "lowest_mixture_of_other_formulas": [{"formula": "CaCu2Al", "space_group": "P6_3/mmc", "share_of_atoms": 0.5, "formation_energy_eV_per_atom": -0.279, "structure_is_from": "Alexandria"}, {"formula": "SrCu2Al", "space_group": "R-3m", "share_of_atoms": 0.5, "formation_energy_eV_per_atom": -0.258, "structure_is_by_analogy": true}], "energy_above_that_mixture_meV_per_atom": 1}, "structure": {"cell": {"a": 4.238, "c": 10.386}, "sites": [["Sr", "1a", 0, 0, 0], ["Ca", "1d", "1/3", "2/3", 0.5], ["Cu", "2g", 0, 0, 0.2926], ["Cu", "2h", "1/3", "2/3", 0.2254], ["Al", "2i", "2/3", "1/3", 0.2611]], "relaxed_in": "r²SCAN", "before_relaxation": {"source": "a calculated one from the Open Quantum Materials Database", "space_group": "P-6m2", "cell": {"a": 4.262, "c": 10.007}, "sites": [["Sr", "1a", 0, 0, 0], ["Ca", "1d", "1/3", "2/3", 0.5], ["Cu", "2g", 0, 0, 0.3017], ["Cu", "2h", "1/3", "2/3", 0.2185], ["Al", "2i", "2/3", "1/3", 0.2636]]}}, "notes_on_the_results": {"notes": ["No lower state came from starting with parallel spins."]}, "run_times": {"relaxation_and_ground_state": ["The learned potential PET-MAD, first guess at the structure, which DFT may not use (8 atoms): 17 s on 4 vCPUs (AMD EPYC).", "r²SCAN single point, 5 runs (8 atoms): from 14 s (81 k-points, spin-polarised) to 28 s (324 k-points, spin-polarised, light settings) on 4 vCPUs (AMD EPYC), summing to 93 s.", "r²SCAN relaxation (8 atoms, 324 k-points, 5 steps): 23 s on 4 vCPUs (AMD EPYC).", "r²SCAN single point with band energies (8 atoms, 324 k-points, bands at 138 k-points): 30 s on 4 vCPUs (AMD EPYC).", "Together these used 11 vCPU-minutes."]}}